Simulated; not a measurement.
{"formula": "C10H8O6Pb", "space_group": "C2/c", "property": "effective masses", "method": {"name": "r²SCAN+rVV10 without spin–orbit coupling or phonons, as the bare bands' conductivity masses, averaged over each edge's carriers at 300 K", "program": "The DFT code and BoltzTraP2 26.3.1"}, "notes": ["A carrier's mass is the harmonic mean over directions.", "The distance to the next band is the least at one k-point, among the states within 0.1 eV of the edge.", "Spin–orbit coupling on its heavy atoms can change the masses markedly.", "Coordinates of k are in the reciprocal axes of the conventional cell.", "The remaining notes are on the crystal's structure and ground state.", "The gap in r²SCAN+rVV10 is typically 20 to 30% too narrow, by our tests."], "caution": "Some of these results are doubtful; see the notes after them.", "structure": {"cell": {"a": 10.048, "b": 9.712, "c": 9.966, "beta": 100.13}, "sites": [["Pb", "4e", 0, 0.2398, 0.25], ["H", "8f", 0.0995, 0.183, 0.6593], ["H", "8f", 0.1489, 0.1757, 0.923], ["H", "8f", 0.1598, 0.4271, 0.9469], ["H", "8f", 0.1746, 0.3554, 0.5346], ["C", "8f", 0.0554, 0.1028, 0.5896], ["C", "8f", 0.0832, 0.0997, 0.9578], ["C", "8f", 0.1394, 0.0032, 0.5476], ["C", "8f", 0.1816, 0.4879, 0.7467], ["C", "8f", 0.2103, 0.4901, 0.4006], ["O", "8f", 0.1198, 0.4199, 0.1707], ["O", "8f", 0.1588, 0.3608, 0.4331], ["O", "8f", 0.2224, 0.3768, 0.7042]], "relaxed_in": "r²SCAN+rVV10", "starting_structure": "a measured one from the Crystallography Open Database"}, "values": {"electron_mass_mₑ": 3.3, "electron_masses_by_direction_mₑ": {"at 4° from c": 1.6, "at 4° from the normal to the bc plane": 7.0, "along b": 7.3}, "electron_density_of_states_mass_mₑ": 5.1, "effective_density_of_conduction_states_at_300_K_per_cm3": 2.9e+20, "conduction_bottom_at": "Γ", "distance_to_the_next_conduction_band_eV": 0.01, "hole_mass_mₑ": 7.8, "hole_masses_by_direction_mₑ": {"at 7° from [101]": 4.6, "at 6° from [10−1]": 7.4, "along b": 30}, "hole_density_of_states_mass_mₑ": 11, "effective_density_of_valence_states_at_300_K_per_cm3": 9.6e+20, "valence_top_at": "zone-boundary point k = (1, 0, 0)", "distance_to_the_next_valence_band_eV": 0.0}, "ground_state": {"method": "r²SCAN+rVV10", "program": "dft", "energy_above_hull_meV_per_atom": 173, "magnetic_order": "none"}, "notes_on_the_results": {"notes": ["With spin–orbit coupling the conduction bottom is at the zone-boundary point k = (0.5, 0.5, 0), so the electrons' masses may differ from these."], "on_the_method": {"known_error": "We have no test on bands as narrow as its electrons' and holes', whose masses depend strongly on the functional, and whose real carriers often hop as small polarons."}}, "run_times": {"this_property": ["r²SCAN+rVV10 single point with band energies, 5 runs (50 atoms, 24 k-points): from 13 s (bands at 42 k-points) to 71 s (bands at 320 k-points) on 16 vCPUs (AMD EPYC), summing to 3.6 min.", "BoltzTraP2, band interpolation and Boltzmann transport (50 atoms, 10 bands, 547 irreducible k-points): 6 s on 4 vCPUs (AMD EPYC).", "Together these used 59 vCPU-minutes."]}}